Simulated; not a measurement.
{"material": "amorphous SiO₂/largely crystalline HfO₂ with an oxide layer of 75% Gd and 25% Ge", "family": "dipole layers between amorphous silica and largely crystalline hafnia", "design": {"dopant": "Ge", "codopant": "Gd", "share": 75}, "added_cations_1e14_per_cm2": {"Gd": 5.44, "Ge": 1.81}, "method": "Learned potentials made this structure. NEP89 quenched the two films, and PET-MAD relaxed them, and then, with every mass set to 25 u, melted the middle of the stack at 5000 K, held it at 3200 K for 4.5 ps, cooled it to 1400 K in 9 ps and then to 100 K, and relaxed it. r²SCAN in VASP at 420 eV (PAW, Γ point, dipole correction) then relaxed it for up to 12 steps, towards 0.12 eV/Å. Atoms tagged 0 stayed where the potentials put them, and those tagged 2 moved as one body. A threshold shift is the vacuum step of a blank, which is the same stack with a layer of HfO₂, less this stack's. The learned potential is poor for open 4f shells, so it melted Y in place of Gd, and only the DFT relaxation tells the two apart. There Gd is trivalent, with its 4f electrons held in the core, so their levels are left out of the gap. Our DFT code has no PAW file of Eu, Gd or Yb with 4f in the core, so VASP calculated these cells. The undoped ones are our DFT code's.", "check_against_measurements": "This method missed its check: for six elements, differences between mean shifts were 0.32 V off, where 0.25 was allowed and predicting no change gives 0.44. That supports a large change's direction, and not its size. The other quantities are unchecked. Measured with Gd alone, in other stacks: about −0.35 V from a cap of unknown dose, though +0.11 V without the gate's silicon overlayer (Caraveo-Frescas et al., Applied Physics Letters, 2012). No measured shift was compared for Ge.", "limits": "There is no silicon channel, gate metal or fixed charge, and the layer was put at the interface by hand. The potentials have no explicit long-range electrostatics. PET-MAD's energies favour large dipoles more than r²SCAN's do, so it probably exaggerates differences between layers. The slab's free faces can set its gap. The melt's height is fixed by an assumed volume for each oxide, which the added thickness mostly repeats.", "note": "This is one small glass. Its step scatters from glass to glass by 0.6 to 1.2 V, depending on the layer, so only the mean of many is a prediction. A state's shares are of its weight inside VASP's PAW spheres, and another division would give other shares.", "zero_of_the_shifts": "The blank only adds HfO₂ to HfO₂, which should shift nothing, yet its vacuum step lies 0.26 ± 0.05 V from that of the stack with no layer, for an unknown cause. So the zero of these shifts is unsure by about that much, and those from the blank were mostly more negative than the measured ones.", "threshold_shift_of_all_cells_V": {"mean": -0.382, "standard_error": 0.074, "cells": 127, "mean_from_the_stack_with_no_layer": -0.122}, "r2SCAN": {"vacuum_step_hafnia_less_silica_eV": -2.496, "slab_gap_eV": 3.083, "highest_filled_state_shares": {"Si": 0.01, "O": 0.94, "Hf": 0.0, "Gd": 0.05, "Ge": 0.0}, "lowest_empty_state_shares": {"Si": 0.01, "O": 0.45, "Hf": 0.1, "Gd": 0.02, "Ge": 0.43}, "threshold_shift_V": 1.248, "largest_force_left_eV_per_angstrom": 0.158, "dopants": {"Gd": {"effective_coordination_number": 4.87, "oxygen_bond_angstrom": 2.257, "share_of_its_oxygens_on_Si": 0.57, "share_of_its_oxygens_on_Hf": 0.48}, "Ge": {"effective_coordination_number": 3.85, "oxygen_bond_angstrom": 1.769, "share_of_its_oxygens_on_Si": 0.43, "share_of_its_oxygens_on_Hf": 0.71}}, "Si_O_Si_bridges": 40, "oxygens_on_one_Si": 16, "O_O_bonds": 0}, "structure_from_the_learned_potentials": {"cell_angstrom": [10.5, 10.5, 29.0], "elements": "Si O O O O O O Si O Si O O Si O Si Si O O O O O O O Si O Si Si Si O Si O O Si O Si O O O Si Si O O O O O O Si Si O O O O O O Si Si O O O O O Si Si O O O O Si O Si O Si Hf O O Hf O O Hf Hf Hf O O Hf O O Hf O O O O O O Hf Hf O O Hf O O O O O O O O Hf O O Hf O O Hf Hf O O Hf O O O O O O Hf O Hf O O O Hf O O O Hf Hf Hf Hf O O O O O Hf Hf Gd O O O O O O O Gd O Gd O Gd O Ge O O Ge Gd Gd O", "tags": "111010101010111010011001010101100011111010010110000111001101001101000001211112221112221121212212111211121112221221221211222121111212212121212222111111111111111111111", "positions_angstrom": [[7.191, 4.134, 14.773], [1.932, 0.781, 11.393], [0.735, 0.966, 13.741], [4.388, 4.452, 6.029], [0.087, 9.563, 11.767], [7.135, 4.186, 5.962], [3.404, 1.962, 9.582], [8.097, 5.47, 6.337], [7.944, 4.409, 16.284], [2.338, 1.19, 5.773], [6.461, 1.212, 9.787], [5.652, 2.505, 7.406], [5.73, 7.667, 9.645], [6.924, 6.591, 9.859], [2.104, 8.289, 14.553], [0.326, 8.301, 8.398], [8.528, 9.353, 13.884], [5.387, 7.601, 8.007], [7.51, 8.94, 6.94], [6.37, 0.032, 14.847], [2.733, 5.814, 11.495], [2.685, 3.723, 7.741], [7.8, 0.941, 7.53], [1.265, 5.584, 12.157], [9.202, 10.196, 5.384], [6.01, 0.005, 10.823], [0.176, 9.542, 5.716], [3.747, 6.915, 12.126], [9.549, 5.746, 5.636], [3.377, 1.46, 11.141], [7.009, 5.759, 14.438], [5.148, 8.707, 5.745], [6.307, 1.23, 8.178], [0.181, 9.492, 7.33], [0.534, 0.576, 12.155], [5.825, 3.329, 15.0], [9.661, 8.174, 9.59], [4.576, 7.434, 10.827], [7.313, 5.198, 9.103], [5.132, 10.328, 6.001], [1.744, 5.009, 13.675], [1.743, 5.409, 5.801], [5.978, 4.854, 8.243], [3.655, 2.598, 12.239], [0.517, 6.892, 7.608], [2.825, 7.952, 13.087], [5.772, 6.882, 14.309], [0.481, 6.482, 6.034], [0.49, 7.967, 5.248], [2.345, 2.781, 5.316], [3.814, 0.568, 5.456], [6.25, 9.152, 9.98], [1.471, 8.465, 9.611], [0.459, 6.98, 11.793], [2.765, 4.144, 6.171], [6.256, 7.944, 6.676], [7.817, 4.111, 10.127], [6.244, 8.199, 13.499], [8.501, 5.274, 7.913], [6.873, 10.434, 12.19], [6.557, 0.323, 5.338], [7.849, 10.387, 6.269], [6.948, 9.679, 13.629], [9.919, 1.702, 11.795], [1.267, 0.123, 5.144], [0.849, 2.602, 9.158], [5.297, 0.058, 7.627], [2.272, 2.344, 8.486], [1.971, 1.234, 7.357], [5.749, 4.013, 6.852], [7.004, 6.656, 6.057], [0.306, 8.282, 10.808], [10.004, 2.252, 23.421], [4.759, 10.02, 17.777], [7.126, 3.852, 20.102], [0.667, 5.756, 19.706], [9.597, 2.313, 18.123], [3.606, 4.0, 23.848], [2.163, 7.499, 22.326], [4.754, 5.749, 23.414], [3.079, 3.837, 18.222], [4.668, 0.485, 20.168], [4.432, 2.19, 18.206], [10.002, 5.751, 23.43], [6.004, 5.75, 21.829], [6.046, 0.499, 23.795], [0.471, 2.291, 19.703], [1.928, 3.934, 20.114], [8.854, 7.502, 23.856], [3.326, 4.392, 16.292], [8.857, 0.508, 23.856], [9.971, 0.487, 19.841], [8.855, 4.0, 23.851], [4.752, 9.246, 23.42], [0.732, 9.138, 19.707], [0.753, 9.244, 21.844], [9.816, 9.088, 18.272], [8.34, 3.946, 18.422], [8.633, 7.707, 16.221], [0.797, 4.003, 23.794], [4.777, 7.609, 19.118], [7.315, 9.306, 18.198], [9.859, 7.296, 19.945], [3.281, 9.248, 22.032], [7.144, 7.649, 20.21], [3.54, 1.733, 15.376], [1.481, 5.141, 15.814], [8.533, 2.252, 22.032], [0.797, 0.501, 23.794], [7.419, 7.501, 22.323], [7.084, 2.14, 17.976], [3.605, 7.499, 23.847], [10.004, 9.25, 23.432], [5.763, 5.978, 19.738], [8.532, 9.253, 22.045], [3.278, 5.75, 22.031], [8.727, 0.401, 18.271], [0.76, 2.25, 21.839], [4.58, 4.455, 19.36], [7.217, 0.575, 20.08], [0.752, 5.754, 21.843], [3.284, 2.248, 22.038], [6.046, 4.006, 23.795], [5.911, 2.166, 19.692], [3.606, 0.497, 23.851], [5.865, 9.351, 19.611], [0.49, 8.602, 14.576], [1.898, 0.497, 20.266], [9.54, 5.772, 17.745], [7.42, 0.502, 22.328], [2.1, 9.466, 18.181], [8.531, 5.752, 22.041], [6.045, 7.496, 23.79], [8.452, 7.572, 18.56], [7.417, 4.002, 22.323], [3.236, 0.55, 18.755], [4.752, 2.249, 23.427], [1.871, 7.436, 20.175], [6.006, 2.256, 21.844], [9.855, 4.118, 19.814], [0.796, 7.502, 23.804], [6.007, 9.245, 21.837], [2.168, 3.999, 22.322], [2.169, 0.498, 22.324], [9.696, 3.148, 10.223], [2.81, 9.497, 15.364], [10.119, 5.559, 14.939], [4.696, 6.138, 13.263], [8.248, 3.422, 13.855], [0.285, 4.387, 11.708], [9.593, 0.086, 16.267], [0.977, 3.167, 15.492], [3.765, 3.519, 14.121], [4.475, 0.258, 11.233], [5.477, 1.342, 16.195], [2.273, 7.027, 15.596], [10.323, 3.191, 13.594], [7.156, 5.842, 18.364], [9.475, 9.123, 15.291], [1.874, 2.066, 18.145], [1.641, 5.352, 17.933], [8.899, 5.944, 16.049], [3.759, 8.147, 17.031], [1.545, 0.99, 15.72], [5.198, 7.216, 15.751]]}, "structure_after_r2SCAN": {"cell_angstrom": [10.5, 10.5, 29.0], "elements": "Si O O O O O O Si O Si O O Si O Si Si O O O O O O O Si O Si Si Si O Si O O Si O Si O O O Si Si O O O O O O Si Si O O O O O O Si Si O O O O O Si Si O O O O Si O Si O Si Hf O O Hf O O Hf Hf Hf O O Hf O O Hf O O O O O O Hf Hf O O Hf O O O O O O O O Hf O O Hf O O Hf Hf O O Hf O O O O O O Hf O Hf O O O Hf O O O Hf Hf Hf Hf O O O O O Hf Hf Gd O O O O O O O Gd O Gd O Gd O Ge O O Ge Gd Gd O", "tags": "111010101010111010011001010101100011111010010110000111001101001101000001211112221112221121212212111211121112221221221211222121111212212121212222111111111111111111111", "positions_angstrom": [[7.319, 4.125, 14.396], [1.921, 0.59, 11.133], [0.902, 0.935, 13.547], [4.388, 4.452, 6.029], [0.116, 9.446, 11.766], [7.135, 4.186, 5.962], [3.458, 1.916, 9.497], [8.097, 5.47, 6.337], [8.091, 4.428, 15.888], [2.338, 1.19, 5.773], [6.474, 1.246, 9.778], [5.652, 2.505, 7.406], [5.784, 7.683, 9.593], [6.982, 6.626, 9.825], [2.212, 8.294, 14.297], [0.326, 8.301, 8.398], [8.614, 9.208, 13.551], [5.387, 7.601, 8.007], [7.51, 8.94, 6.94], [6.532, -0.198, 14.729], [2.735, 5.745, 11.254], [2.685, 3.723, 7.741], [7.8, 0.941, 7.53], [1.288, 5.484, 11.962], [9.202, 10.196, 5.384], [6.028, 0.011, 10.761], [0.176, 9.542, 5.716], [3.734, 6.851, 11.895], [9.549, 5.746, 5.636], [3.341, 1.342, 11.011], [7.141, 5.748, 14.045], [5.148, 8.707, 5.745], [6.307, 1.23, 8.178], [0.181, 9.492, 7.33], [0.584, 0.47, 12.004], [5.948, 3.353, 14.675], [9.65, 8.16, 9.571], [4.578, 7.425, 10.667], [7.314, 5.209, 9.097], [5.132, 10.328, 6.001], [1.845, 4.937, 13.46], [1.743, 5.409, 5.801], [5.978, 4.854, 8.243], [3.472, 2.484, 12.119], [0.517, 6.892, 7.608], [2.84, 7.901, 12.823], [5.856, 6.815, 13.968], [0.481, 6.482, 6.034], [0.49, 7.967, 5.248], [2.345, 2.781, 5.316], [3.814, 0.568, 5.456], [6.315, 9.16, 9.946], [1.48, 8.419, 9.599], [0.457, 6.876, 11.702], [2.765, 4.144, 6.171], [6.256, 7.944, 6.676], [7.758, 4.126, 10.147], [6.281, 8.141, 13.152], [8.501, 5.274, 7.913], [6.915, 10.509, 12.102], [6.557, 0.323, 5.338], [7.849, 10.387, 6.269], [7.032, 9.574, 13.409], [9.928, 1.551, 11.671], [1.267, 0.123, 5.144], [0.866, 2.586, 9.173], [5.297, 0.058, 7.627], [2.272, 2.344, 8.486], [1.971, 1.234, 7.357], [5.749, 4.013, 6.852], [7.004, 6.656, 6.057], [0.307, 8.202, 10.772], [10.317, 2.333, 22.987], [5.004, 10.036, 17.457], [7.423, 3.947, 19.663], [0.998, 5.841, 19.33], [9.892, 2.362, 17.745], [3.92, 4.082, 23.414], [2.477, 7.581, 21.892], [5.068, 5.83, 22.98], [3.356, 3.929, 17.818], [4.999, 0.556, 19.788], [4.732, 2.294, 17.905], [10.316, 5.832, 22.996], [6.317, 5.831, 21.395], [6.359, 0.58, 23.362], [0.768, 2.374, 19.295], [2.244, 4.001, 19.729], [9.168, 7.584, 23.423], [3.383, 4.459, 15.915], [9.171, 0.589, 23.422], [10.298, 0.556, 19.43], [9.169, 4.081, 23.418], [5.066, 9.328, 22.986], [1.02, 9.243, 19.265], [1.067, 9.326, 21.411], [10.105, 9.193, 17.836], [8.672, 3.999, 17.972], [8.778, 7.728, 15.893], [1.11, 4.084, 23.36], [5.126, 7.66, 18.761], [7.605, 9.376, 17.823], [10.189, 7.346, 19.431], [3.595, 9.329, 21.598], [7.488, 7.723, 19.793], [3.705, 1.767, 15.211], [1.453, 5.165, 15.597], [8.847, 2.334, 21.598], [1.111, 0.583, 23.36], [7.733, 7.583, 21.889], [7.39, 2.186, 17.592], [3.919, 7.581, 23.413], [10.318, 9.332, 22.998], [6.156, 6.036, 19.31], [8.846, 9.335, 21.611], [3.591, 5.831, 21.597], [8.977, 0.488, 17.906], [1.074, 2.332, 21.405], [4.878, 4.675, 18.818], [7.543, 0.647, 19.686], [1.065, 5.836, 21.409], [3.598, 2.33, 21.604], [6.36, 4.088, 23.361], [6.249, 2.221, 19.295], [3.92, 0.579, 23.417], [6.144, 9.398, 19.201], [0.643, 8.752, 14.437], [2.218, 0.56, 19.869], [9.963, 5.684, 17.108], [7.734, 0.584, 21.894], [2.31, 9.667, 17.728], [8.845, 5.834, 21.608], [6.359, 7.577, 23.356], [8.754, 7.677, 18.108], [7.73, 4.084, 21.889], [3.554, 0.652, 18.391], [5.066, 2.331, 22.993], [2.188, 7.562, 19.759], [6.32, 2.337, 21.41], [10.173, 4.218, 19.36], [1.11, 7.583, 23.37], [6.32, 9.327, 21.404], [2.482, 4.08, 21.888], [2.483, 0.58, 21.89], [9.578, 2.994, 10.107], [3.064, 9.457, 15.024], [10.209, 5.584, 14.418], [4.72, 6.057, 13.006], [8.326, 3.344, 13.487], [0.323, 4.282, 11.506], [9.577, 0.186, 15.892], [1.033, 3.201, 15.361], [3.85, 3.615, 13.844], [4.489, 0.199, 11.172], [5.718, 1.37, 15.85], [2.318, 7.033, 15.332], [10.446, 3.118, 13.404], [7.598, 5.922, 17.958], [9.55, 9.19, 14.978], [2.167, 2.154, 17.803], [2.01, 5.515, 17.639], [9.016, 5.975, 15.563], [3.92, 8.104, 16.729], [1.757, 0.918, 15.521], [5.339, 7.115, 15.439]]}, "run_times": ["melt and quench of 2 cells with the learned potential PET-MAD, 64 runs (165 atoms): 3,140 to 6,475 s each on 4 vCPUs (AMD EPYC, Intel Xeon).", "r²SCAN relaxation in VASP, 128 runs (165 atoms): 1,196 to 7,557 s each on 16 vCPUs (AMD EPYC, Intel Xeon).", "HSE06 single point in VASP, 4 runs (165 atoms): 1,632 to 2,377 s each on 16 vCPUs (AMD EPYC)."]}